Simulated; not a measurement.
{"material": "amorphous SiO₂/largely crystalline HfO₂ with an oxide layer of 75% U and 25% Te", "family": "dipole layers between amorphous silica and largely crystalline hafnia", "design": {"dopant": "Te", "codopant": "U", "share": 75}, "added_cations_1e14_per_cm2": {"Te": 1.81, "U": 5.44}, "method": "Learned potentials made this structure. NEP89 quenched the two films, and PET-MAD relaxed them, and then, with every mass set to 25 u, melted the middle of the stack at 5000 K, held it at 3200 K for 4.5 ps, cooled it to 1400 K in 9 ps and then to 100 K, and relaxed it. r²SCAN at 500 eV (PAW, Γ point, dipole correction) then relaxed it for up to 12 steps, towards 0.12 eV/Å. Atoms tagged 0 stayed where the potentials put them, and those tagged 2 moved as one body. The undoped stacks' and crystalline oxides' values were calculated beforehand in the DFT code, with the same PAW files. A threshold shift is the vacuum step of a blank, which is the same stack with a layer of HfO₂, less this stack's.", "check_against_measurements": "This method missed its check: for six elements, differences between mean shifts were 0.32 V off, where 0.25 was allowed and predicting no change gives 0.44. That supports a large change's direction, and not its size. The other quantities are unchecked. No measured shift was compared for Te. No measured shift was compared for U.", "limits": "There is no silicon channel, gate metal or fixed charge, and the layer was put at the interface by hand. The potentials have no explicit long-range electrostatics. PET-MAD's energies favour large dipoles more than r²SCAN's do, so it probably exaggerates differences between layers. The slab's free faces can set its gap. The melt's height is fixed by an assumed volume for each oxide, which the added thickness mostly repeats.", "note": "This is one small glass. Its step scatters from glass to glass by 0.6 to 1.2 V, depending on the layer, so only the mean of many is a prediction. A state's shares are as the DFT code divides it among the atoms, and another division would give other shares.", "zero_of_the_shifts": "The blank only adds HfO₂ to HfO₂, which should shift nothing, yet its vacuum step lies 0.26 ± 0.05 V from that of the stack with no layer, for an unknown cause. So the zero of these shifts is unsure by about that much, and those from the blank were mostly more negative than the measured ones.", "threshold_shift_of_all_cells_V": {"mean": -0.305, "standard_error": 0.071, "cells": 121, "mean_from_the_stack_with_no_layer": -0.029}, "r2SCAN": {"vacuum_step_hafnia_less_silica_eV": 0.008, "slab_gap_eV": 0.788, "highest_filled_state_shares": {"O": 0.95, "Si": 0.0, "Hf": 0.05, "U": 0.0, "Te": 0.0}, "lowest_empty_state_shares": {"O": 0.08, "Si": 0.0, "Hf": 0.0, "U": 0.92, "Te": 0.0}, "threshold_shift_V": -1.36, "largest_force_left_eV_per_angstrom": 0.708, "dopants": {"Te": {"effective_coordination_number": 3.3, "oxygen_bond_angstrom": 1.937, "share_of_its_oxygens_on_Si": 0.29, "share_of_its_oxygens_on_Hf": 0.43}, "U": {"effective_coordination_number": 3.93, "oxygen_bond_angstrom": 1.975, "share_of_its_oxygens_on_Si": 0.12, "share_of_its_oxygens_on_Hf": 0.54}}, "Si_O_Si_bridges": 45, "oxygens_on_one_Si": 6, "O_O_bonds": 0}, "structure_from_the_learned_potentials": {"cell_angstrom": [10.5, 10.5, 30.0], "elements": "O O O O Si O O Si O Si O Si O O O O O Si Si O O Si Si Si O Si O O O Si O O O Si Si O O O Si O Si O O Si O Si O O Si O O O O O Si O O O O O O Si O Si Si O O O Si O O Si O O Hf O O O O O Hf O Hf Hf O O O Hf Hf O Hf Hf O O Hf Hf O O O O O O O O O Hf O O Hf Hf O O O O O O O Hf O O O Hf Hf Hf O Hf Hf O O O Hf O O O Hf O O O Hf O Hf O Hf O U O O O Te O U O O O O O U U O O O O U O O Te O O O O U O O O", "tags": "111010101100111010101010011111110101000001110000000000011001110011110001112212122212112122222111111122121221212212112121112111222212211221112122111111111111111111111111111111", "positions_angstrom": [[0.858, 1.387, 14.225], [7.767, 8.193, 9.658], [9.927, 2.233, 11.947], [5.884, 2.443, 5.423], [0.797, 1.694, 12.638], [0.564, 1.267, 5.338], [4.782, 2.541, 14.579], [8.22, 1.629, 8.223], [8.857, 5.888, 8.966], [4.159, 5.025, 10.312], [4.979, 0.571, 7.188], [3.121, 4.092, 7.606], [6.578, 0.629, 14.541], [0.916, 6.486, 9.229], [0.81, 8.141, 12.501], [8.508, 2.124, 5.183], [9.16, 9.306, 11.61], [9.2, 8.319, 5.8], [1.469, 7.994, 8.933], [8.0, 7.351, 5.194], [5.641, 1.144, 9.586], [5.835, 0.018, 8.441], [7.698, 8.68, 11.219], [1.862, 1.843, 8.7], [3.276, 1.653, 5.554], [4.417, 7.698, 9.019], [8.546, 2.145, 9.717], [3.215, 4.89, 9.002], [9.765, 6.468, 11.264], [0.027, 6.674, 12.68], [10.368, 4.148, 10.134], [2.96, 8.172, 9.544], [7.012, 6.582, 7.471], [10.149, 5.72, 9.885], [3.934, 6.487, 6.093], [0.61, 9.022, 9.883], [9.583, 1.3, 7.42], [5.411, 6.386, 5.398], [4.66, 1.943, 6.373], [0.157, 7.94, 5.151], [6.974, 6.236, 5.87], [0.995, 0.134, 12.068], [3.142, 1.883, 9.691], [9.949, 2.606, 10.364], [1.915, 0.639, 7.608], [9.534, 1.0, 5.816], [1.792, 3.168, 7.738], [2.84, 7.321, 5.234], [8.152, 7.243, 8.431], [7.395, 0.229, 8.035], [2.162, 9.77, 5.348], [4.149, 7.168, 7.534], [7.429, 4.682, 5.552], [3.195, 5.057, 6.318], [1.643, 8.293, 5.73], [4.621, 1.452, 11.916], [4.918, 6.474, 10.018], [9.048, 9.944, 5.549], [7.467, 2.858, 7.465], [7.216, 7.362, 12.067], [1.007, 5.424, 12.791], [4.6, 2.055, 10.414], [4.41, 3.12, 7.462], [1.981, 0.748, 5.963], [2.279, 4.419, 12.798], [0.601, 1.708, 9.681], [5.366, 9.024, 8.874], [1.882, 2.883, 12.352], [7.337, 3.072, 5.857], [9.196, 7.953, 7.403], [1.437, 8.235, 7.327], [0.257, 9.298, 11.439], [4.185, 7.897, 21.244], [2.529, 7.231, 19.011], [2.311, 0.551, 24.421], [0.558, 6.95, 24.845], [4.117, 3.141, 21.283], [2.314, 9.798, 22.837], [3.969, 9.575, 19.059], [5.812, 9.805, 22.833], [9.31, 0.552, 24.419], [5.811, 7.278, 23.034], [8.857, 3.655, 16.968], [5.811, 0.555, 24.418], [7.986, 5.998, 20.657], [6.053, 2.724, 18.021], [5.811, 2.028, 23.028], [5.763, 2.736, 20.149], [7.562, 8.392, 23.317], [7.562, 4.509, 24.79], [5.811, 5.804, 24.422], [0.563, 3.137, 23.319], [4.062, 4.509, 24.794], [0.574, 3.327, 21.163], [6.064, 6.621, 20.879], [1.003, 6.043, 18.183], [9.113, 9.592, 19.46], [9.914, 1.781, 17.078], [8.473, 5.603, 16.765], [2.69, 5.977, 16.789], [0.561, 4.507, 24.79], [9.312, 7.273, 23.024], [7.157, 7.229, 14.954], [7.564, 6.952, 24.844], [6.53, 0.871, 20.211], [7.562, 3.142, 23.316], [2.311, 7.27, 23.031], [1.686, 0.133, 16.572], [4.06, 8.39, 23.321], [9.225, 4.152, 20.618], [7.562, 9.76, 24.792], [0.56, 9.757, 24.788], [7.45, 3.254, 21.234], [2.311, 2.02, 23.03], [3.914, 2.007, 19.251], [0.46, 4.236, 17.426], [4.059, 6.95, 24.849], [4.228, 5.964, 18.364], [9.312, 2.023, 23.03], [5.062, 8.695, 13.562], [0.333, 6.626, 16.126], [8.154, 0.059, 20.902], [4.061, 3.141, 23.319], [2.49, 8.606, 20.396], [10.344, 9.19, 15.097], [10.373, 0.692, 18.737], [2.311, 5.801, 24.423], [5.811, 4.556, 22.836], [4.06, 1.7, 24.845], [4.062, 9.759, 24.794], [2.383, 3.204, 20.223], [7.56, 1.702, 24.843], [9.309, 9.801, 22.834], [4.556, 7.833, 16.884], [2.981, 0.673, 18.142], [9.312, 4.55, 22.833], [0.561, 1.699, 24.848], [4.699, 0.322, 16.939], [9.394, 7.544, 20.234], [7.577, 8.437, 21.166], [9.311, 5.803, 24.417], [2.974, 2.498, 16.643], [0.562, 8.387, 23.316], [2.313, 4.549, 22.838], [1.216, 2.882, 15.981], [5.224, 5.942, 13.757], [4.984, 5.031, 16.619], [7.923, 8.693, 16.842], [7.309, 6.125, 13.499], [9.435, 1.457, 20.247], [9.135, 7.461, 16.241], [10.445, 5.708, 19.942], [2.65, 4.759, 19.093], [10.065, 7.531, 18.32], [3.291, 5.049, 11.688], [5.644, 7.38, 19.074], [5.434, 10.459, 13.231], [1.583, 9.69, 14.695], [10.237, 3.583, 15.122], [8.537, 3.674, 18.852], [3.18, 10.408, 14.159], [9.377, 6.732, 13.798], [3.918, 6.27, 15.223], [1.56, 10.093, 19.303], [5.038, 3.649, 10.402], [5.476, 9.16, 17.921], [6.657, 9.842, 11.514], [5.343, 5.016, 19.824], [2.735, 4.427, 14.354], [7.359, 3.095, 15.766], [5.474, 2.547, 16.233], [2.648, 7.658, 14.606], [0.584, 8.209, 21.144], [1.433, 2.027, 18.811]]}, "structure_after_r2SCAN": {"cell_angstrom": [10.5, 10.5, 30.0], "elements": "O O O O Si O O Si O Si O Si O O O O O Si Si O O Si Si Si O Si O O O Si O O O Si Si O O O Si O Si O O Si O Si O O Si O O O O O Si O O O O O O Si O Si Si O O O Si O O Si O O Hf O O O O O Hf O Hf Hf O O O Hf Hf O Hf Hf O O Hf Hf O O O O O O O O O Hf O O Hf Hf O O O O O O O Hf O O O Hf Hf Hf O Hf Hf O O O Hf O O O Hf O O O Hf O Hf O Hf O U O O O Te O U O O O O O U U O O O O U O O Te O O O O U O O O", "tags": "111010101100111010101010011111110101000001110000000000011001110011110001112212122212112122222111111122121221212212112121112111222212211221112122111111111111111111111111111111", "positions_angstrom": [[1.065, 1.366, 14.188], [7.78, 8.204, 9.665], [9.996, 2.22, 11.964], [5.884, 2.443, 5.423], [0.9, 1.697, 12.615], [0.564, 1.267, 5.338], [5.001, 2.277, 14.33], [8.22, 1.629, 8.223], [8.854, 5.88, 8.952], [4.22, 5.048, 10.26], [4.979, 0.571, 7.188], [3.121, 4.092, 7.606], [7.037, 0.928, 14.615], [0.925, 6.458, 9.184], [0.915, 8.137, 12.408], [8.508, 2.124, 5.183], [9.223, 9.356, 11.581], [9.2, 8.319, 5.8], [1.481, 7.97, 8.921], [8.0, 7.351, 5.194], [5.664, 1.173, 9.549], [5.835, 0.018, 8.441], [7.739, 8.75, 11.222], [1.862, 1.843, 8.7], [3.276, 1.653, 5.554], [4.429, 7.702, 9.013], [8.56, 2.128, 9.725], [3.233, 4.908, 8.985], [9.81, 6.463, 11.227], [0.135, 6.676, 12.602], [10.367, 4.128, 10.114], [2.967, 8.133, 9.556], [7.012, 6.582, 7.471], [10.159, 5.7, 9.849], [3.934, 6.487, 6.093], [0.627, 9.022, 9.834], [9.583, 1.3, 7.42], [5.411, 6.386, 5.398], [4.66, 1.943, 6.373], [0.157, 7.94, 5.151], [6.974, 6.236, 5.87], [1.076, 0.136, 12.02], [3.155, 1.901, 9.681], [9.965, 2.588, 10.378], [1.915, 0.639, 7.608], [9.534, 1.0, 5.816], [1.792, 3.168, 7.738], [2.84, 7.321, 5.234], [8.152, 7.243, 8.431], [7.395, 0.229, 8.035], [2.162, 9.77, 5.348], [4.149, 7.168, 7.534], [7.429, 4.682, 5.552], [3.195, 5.057, 6.318], [1.643, 8.293, 5.73], [4.705, 1.525, 11.856], [4.983, 6.486, 9.98], [9.048, 9.944, 5.549], [7.467, 2.858, 7.465], [7.307, 7.484, 12.135], [1.097, 5.422, 12.73], [4.632, 2.098, 10.347], [4.41, 3.12, 7.462], [1.981, 0.748, 5.963], [2.383, 4.441, 12.746], [0.613, 1.691, 9.685], [5.362, 9.034, 8.879], [1.957, 2.91, 12.31], [7.337, 3.072, 5.857], [9.196, 7.953, 7.403], [1.437, 8.235, 7.327], [0.315, 9.315, 11.392], [4.789, 7.931, 20.996], [2.99, 7.29, 18.847], [2.93, 0.576, 24.198], [1.177, 6.975, 24.622], [4.761, 2.993, 20.992], [2.933, 9.823, 22.614], [4.52, 9.672, 18.82], [6.43, 9.83, 22.61], [9.929, 0.577, 24.196], [6.43, 7.303, 22.811], [8.988, 3.531, 16.845], [6.43, 0.58, 24.195], [8.524, 6.046, 20.541], [7.15, 2.528, 17.612], [6.43, 2.053, 22.805], [6.421, 2.762, 19.801], [8.181, 8.417, 23.094], [8.18, 4.534, 24.567], [6.429, 5.829, 24.199], [1.181, 3.162, 23.096], [4.681, 4.534, 24.571], [1.202, 3.355, 20.937], [6.621, 6.648, 20.713], [1.415, 6.08, 18.036], [9.711, 9.667, 19.35], [10.293, 1.809, 17.001], [8.815, 5.509, 16.654], [3.049, 6.074, 16.634], [1.18, 4.532, 24.567], [9.93, 7.298, 22.801], [7.295, 6.957, 14.99], [8.183, 6.977, 24.621], [7.069, 0.882, 19.945], [8.181, 3.167, 23.093], [2.93, 7.295, 22.808], [2.214, 0.009, 16.378], [4.679, 8.415, 23.098], [9.827, 4.173, 20.471], [8.18, 9.784, 24.569], [1.178, 9.782, 24.565], [8.022, 3.246, 21.02], [2.93, 2.045, 22.806], [4.625, 2.267, 18.667], [0.849, 4.261, 17.319], [4.678, 6.975, 24.626], [4.658, 6.019, 18.226], [9.931, 2.048, 22.807], [5.754, 9.143, 14.01], [0.659, 6.569, 15.97], [8.671, 0.135, 20.744], [4.679, 3.166, 23.096], [3.049, 8.687, 20.222], [10.702, 9.158, 15.079], [10.909, 0.738, 18.638], [2.929, 5.826, 24.2], [6.429, 4.581, 22.612], [4.679, 1.725, 24.622], [4.681, 9.784, 24.571], [2.997, 3.238, 20.013], [8.179, 1.727, 24.62], [9.927, 9.826, 22.611], [4.962, 7.823, 16.751], [3.511, 0.769, 17.891], [9.931, 4.575, 22.61], [1.18, 1.724, 24.625], [5.138, 0.509, 16.582], [9.931, 7.588, 20.136], [8.133, 8.499, 20.956], [9.93, 5.828, 24.194], [3.222, 2.519, 16.341], [1.181, 8.412, 23.093], [2.932, 4.574, 22.615], [1.486, 2.999, 15.836], [5.435, 5.956, 13.49], [5.291, 5.051, 16.455], [8.234, 8.619, 16.746], [7.479, 6.076, 13.403], [9.94, 1.562, 20.076], [9.436, 7.36, 16.136], [11.001, 5.777, 19.848], [3.126, 4.817, 18.906], [10.417, 7.507, 18.163], [3.377, 5.073, 11.636], [6.24, 7.444, 18.839], [5.682, 10.811, 13.281], [1.884, 9.665, 14.526], [10.42, 3.613, 15.058], [9.046, 3.872, 18.734], [3.408, 10.349, 13.764], [9.516, 6.776, 13.742], [4.281, 6.28, 15.103], [2.14, 10.183, 19.157], [5.097, 3.674, 10.312], [6.002, 9.066, 17.75], [6.708, 9.943, 11.529], [5.869, 5.083, 19.588], [2.915, 4.481, 14.272], [7.513, 3.432, 15.317], [6.011, 2.374, 15.959], [3.063, 7.681, 14.412], [1.174, 8.265, 20.942], [2.007, 2.063, 18.643]]}, "run_times": ["melt and quench of 2 cells with the learned potential PET-MAD, 64 runs (174 atoms): 2,227 to 6,177 s each on 4 vCPUs (AMD EPYC, Intel Xeon).", "r²SCAN relaxation, 127 runs (174 atoms): 573 to 6,241 s each on 16 vCPUs (AMD EPYC, Intel Xeon).", "HSE06 single point, 4 runs (174 atoms): 844 to 1,177 s each on 16 vCPUs (AMD EPYC)."]}